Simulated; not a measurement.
{"formula": "Cu8Se5S", "space_group": "F-43m", "property": "relaxed structure and formation energy", "method": {"name": "r²SCAN", "program": "dft", "known_error": "On compounds other than oxides and halides in our tests, it missed measured formation enthalpies by 0.06 eV per atom and volumes by 1.6% on average. Its competing phases and elements may have used any of our builds. Put on one zero, their energies agreed within 0.13 meV per atom in nine of ten, but about one magnetic run in fifty ended in another state."}, "notes": ["A learned potential took the relaxation's first steps, and DFT finished it. No distortion of lower symmetry was looked for, except any that an order of spins or orbitals brings, so the crystal may be unstable against one.", "The hull is built from a list of measured and predicted phases of these elements, in the same method. Most of those were relaxed by a learned potential and then loosely by DFT, which in a few left the potential's cell as it was.", "In our tests the cohesive energies of 22 transition metals missed by 0.4 eV per atom on average, and a compound carries its elements' errors in proportion.", "The states at the Fermi level are averaged over about 0.1 eV.", "A label such as Cu1 counts that element's sites, in the structure's order.", "The formation energy is relative to fcc Cu, trigonal Se and orthorhombic S₈.", "Our list of phases has no other structure of this formula, so none was compared."], "values": {"formation_energy_eV_per_atom": -0.126, "energy_above_hull_meV_per_atom": 83, "cohesive_energy_eV_per_atom": 3.47, "band_gap_eV": 0.0, "states_at_fermi_level_per_eV_per_atom": 0.21, "unenhanced_sommerfeld_coefficient_mJ_per_K2_per_mol_of_atoms": 0.5, "density_g_per_cm3": 6.06, "volume_Å3_per_atom": 18.31, "magnetic_order": "none", "dimensions_of_bonding": 3, "is_polar": false, "nearest_neighbours_Å": {"Cu–S": 2.23, "Cu–Se": 2.35}, "neighbours": {"Cu1": "1 S at 2.23 Å and 3 Se at 2.48 Å [CuSSe₃, with angles of 90 and 125°]", "Cu2": "4 Se (1 at 2.35 and 3 at 2.45 Å) [CuSe₄ tetrahedron, angles 95 to 122°]", "Se1": "4 Cu at 2.35 Å", "Se2": "6 Cu (3 at 2.45 and 3 at 2.48 Å)", "S": "4 Cu at 2.23 Å"}, "shortest_distances_of_other_pairs_Å": {"Cu–Cu": 3.3}, "lowest_mixture_of_other_formulas": [{"formula": "Cu3Se2", "space_group": "P-42_1m", "share_of_atoms": 0.655, "formation_energy_eV_per_atom": -0.191, "structure_is_from": "the Materials Project"}, {"formula": "Cu3Se2S", "space_group": "Cmcm", "share_of_atoms": 0.286, "formation_energy_eV_per_atom": -0.239, "structure_is_from": "OQMD"}, {"formula": "Cu3S2", "space_group": "P-42_1m", "share_of_atoms": 0.059, "formation_energy_eV_per_atom": -0.267, "structure_is_by_analogy": true}], "energy_above_that_mixture_meV_per_atom": 83}, "structure": {"cell": {"a": 10.084}, "sites": [["Cu", "16e", 0.3775, 0.3775, 0.3775], ["Cu", "16e", 0.8657, 0.8657, 0.8657], ["Se", "4a", 0, 0, 0], ["Se", "16e", 0.6232, 0.6232, 0.6232], ["S", "4c", 0.25, 0.25, 0.25]], "relaxed_in": "r²SCAN", "before_relaxation": {"source": "a calculated one from the Alexandria database", "space_group": "F-43m", "cell": {"a": 10.171}, "sites": [["Cu", "16e", 0.3767, 0.3767, 0.3767], ["Cu", "16e", 0.8659, 0.8659, 0.8659], ["Se", "4a", 0, 0, 0], ["Se", "16e", 0.6228, 0.6228, 0.6228], ["S", "4c", 0.25, 0.25, 0.25]]}}, "notes_on_the_results": {"notes": ["Through its 3 Se and 1 S, Cu1 shares edges with 3 Cu, and corners with 12 Cu (Cu–Se/S–Cu 93 to 176°). Through its 4 Se, Cu2 shares edges with 3 Cu, and corners with 12 Cu (Cu–Se–Cu 93 to 176°).", "No lower state came from starting with parallel spins."]}, "run_times": {"relaxation_and_ground_state": ["The learned potential PET-MAD, first guess at the structure, which DFT may not use (14 atoms): 17 s on 4 vCPUs (AMD EPYC).", "r²SCAN single point, 5 runs (14 atoms): from 15 s (5×5×5 k-mesh, light settings) to 40 s (7×7×7 k-mesh) on 4 vCPUs (Intel Xeon), summing to 2.3 min.", "r²SCAN relaxation (14 atoms, 6×6×6 k-mesh, 4 steps): 13 s on 16 vCPUs (AMD EPYC).", "r²SCAN single point with band energies (14 atoms, 6×6×6 k-mesh, bands at 47 k-points): 48 s on 4 vCPUs (Intel Xeon).", "Together these used 17 vCPU-minutes."]}}